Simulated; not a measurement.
{"formula": "RbNa2MnS4", "space_group": "I-42m", "property": "relaxed structure and formation energy", "method": {"name": "r²SCAN+rVV10", "program": "dft"}, "notes": ["A learned potential took the relaxation's first steps, and DFT finished it. No distortion of lower symmetry was looked for, except any that an order of spins or orbitals brings, so the crystal may be unstable against one.", "The hull is built from a list of measured and predicted phases of these elements, in the same method. Most of those were relaxed by a learned potential and then loosely by DFT, which in a few left the potential's cell as it was.", "In our tests the cohesive energies of 22 transition metals missed by 0.4 eV per atom on average, and a compound carries its elements' errors in proportion.", "Our list of phases has no other structure of this formula, so none was compared.", "Its gap is called direct or indirect in the zone of the magnetic cell, which is twice as large as the crystal's primitive cell and folds its bands.", "Without a U, the gap in r²SCAN+rVV10 of a compound with moments on an open d shell can be several times too narrow.", "r²SCAN+rVV10 can choose the wrong magnetic order, or give one to a crystal that really has none."], "structure": {"cell": {"a": 7.04, "c": 8.277}, "sites": [["Rb", "2a", 0, 0, 0], ["Na", "4d", 0, 0.5, 0.25], ["Mn", "2b", 0, 0, 0.5], ["S", "8i", 0.175, 0.175, 0.3566]], "relaxed_in": "r²SCAN+rVV10", "before_relaxation": {"source": "a calculated one from the Alexandria database", "space_group": "I-42m", "cell": {"a": 7.116, "c": 8.563}, "sites": [["Rb", "2a", 0, 0, 0], ["Na", "4d", 0, 0.5, 0.25], ["Mn", "2b", 0, 0, 0.5], ["S", "8i", 0.1734, 0.1734, 0.3595]]}}, "values": {"formation_energy_eV_per_atom": -1.0, "energy_above_hull_meV_per_atom": 122, "cohesive_energy_eV_per_atom": 3.36, "band_gap_eV": 1.26, "gap_is_direct": true, "least_direct_gap_eV": 1.26, "density_g_per_cm3": 2.55, "volume_Å3_per_atom": 25.64, "magnetic_order": "antiferromagnetic", "kind_of_order_is_decided_in_this_method": true, "net_moment_μB_per_formula_unit": 0.0, "dimensions_of_bonding": 3, "is_polar": false, "nearest_neighbours_Å": {"Mn–S": 2.11, "Na–S": 2.74, "Rb–S": 3.43}, "neighbours": {"Rb": "8 S (4 at 3.43 and 4 at 3.45 Å) [RbS₈ triangular dodecahedron]", "Na": "4 S at 2.74 Å [NaS₄, with angles of 96 and 142°]", "Mn": "4 S at 2.11 Å [MnS₄ tetrahedron]", "S": "1 Mn at 2.11 Å, 2 Na at 2.74 Å and 2 Rb at 3.43 and 3.45 Å"}, "lowest_mixture_of_other_formulas": [{"formula": "NaMnS2", "space_group": "Pmn2_1", "share_of_atoms": 0.5, "formation_energy_eV_per_atom": -1.155, "structure_is_by_analogy": true}, {"formula": "Rb2S3", "space_group": "Cmc2_1", "share_of_atoms": 0.312, "formation_energy_eV_per_atom": -0.976, "structure_is_from": "the Materials Project"}, {"formula": "Na2S", "space_group": "Fm-3m", "share_of_atoms": 0.188, "formation_energy_eV_per_atom": -1.271, "structure_is_from": "the Materials Project"}], "energy_above_that_mixture_meV_per_atom": 122}, "notes_on_the_results": {"notes": ["Through its 4 S, Na shares corners with 4 Na (Na–S–Na 130°) and 4 Mn. Through its 4 S, Mn shares corners with 8 Na. That count leaves out Rb.", "The formation energy is relative to bcc Rb, bcc Na, antiferromagnetic δ-Mn (lower in r²SCAN+rVV10 than its usual form) and orthorhombic S₈."], "on_the_method": {"known_error": "On compounds with a large volume per atom in our tests, it missed measured formation enthalpies by 0.06 eV per atom and volumes by 1.7% on average. Its competing phases and elements may have used any of our builds. Put on one zero, their energies agreed within 0.13 meV per atom in nine of ten, but about one magnetic run in fifty ended in another state."}}, "run_times": {"relaxation_and_ground_state": ["The learned potential PET-OMat, first guess at the structure, which DFT may not use (8 atoms): 6 s on 4 vCPUs (AMD EPYC).", "r²SCAN+rVV10 single point, 7 runs: from 12 s (8 atoms, 75 k-points, light settings) to 34 s (8 atoms, 192 k-points, spin-polarised) on 4 vCPUs (Intel Xeon), summing to 2.4 min.", "r²SCAN+rVV10 single point, 2 runs (16 atoms, spin-polarised): 6 s (96 k-points) and 7 s (32 k-points, light settings) on 16 vCPUs.", "r²SCAN+rVV10 relaxation (8 atoms, 75 k-points, spin-polarised, 5 steps): 4 s on 16 vCPUs (AMD EPYC).", "r²SCAN+rVV10 single point with band energies, 3 runs (16 atoms, 96 k-points, spin-polarised): from 9 s (bands at 27 k-points) to 24 s (bands at 22 k-points) on 16 vCPUs, summing to 48 s.", "Together these used 27 vCPU-minutes."]}}